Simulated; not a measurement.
{"formula": "Sr3Hf2TiO9", "space_group": "P-3m1", "property": "Seebeck coefficient against doping and temperature", "of": {"carriers": "holes"}, "method": {"name": "Boltzmann equation at a constant relaxation time, on r²SCAN's bands with spin–orbit coupling", "program": "The DFT code and BoltzTraP2 26.3.1", "known_error": "In our only tests with gaps over 1 eV in r²SCAN, on three oxides and TiCoSb, whose gaps reach 2.2 eV, it fell short of all 14 measured coefficients, typically by a third."}, "notes": ["BoltzTraP2 interpolated the bands from 176 k-points that symmetry leaves distinct, and misses further points near the edges by about 2 meV.", "Each mass is that of one parabolic band with as many holes and the same conductivity or Seebeck coefficient.", "The values without an axis are for grains of all orientations side by side.", "While one sign of carrier conducts, the coefficient depends on how the relaxation time changes with energy, and not on its length. The second set of values has scattering in proportion to the density of states, which in doped crystals missed measurements by more, nearly always falling short, and sometimes had the wrong sign.", "Doping only moves the Fermi level in the static crystal's bands, which is crude at 10²¹ per cm³. Phonon drag and polarons are left out, and whether the crystal can be so doped or so heated isn't calculated.", "The remaining notes are on the crystal's structure and ground state.", "In a wide-gap oxide of Ti, V, Nb, Ta, Mo or W, the gap in r²SCAN is typically 0 to 15% below the measured edge of absorption, by our tests."], "caution": "Some of these results are doubtful; see the notes after them.", "structure": {"cell": {"a": 5.72, "c": 7.015}, "sites": [["Sr", "1a", 0, 0, 0], ["Sr", "2d", "1/3", "2/3", 0.3375], ["Hf", "2d", "1/3", "2/3", 0.8277], ["Ti", "1b", 0, 0, 0.5], ["O", "3e", 0.5, 0, 0], ["O", "6i", 0.162, 0.838, 0.66]], "relaxed_in": "r²SCAN", "starting_structure": "a calculated one from the Alexandria database"}, "values": {"net_doping_per_cm3": [1e+18, 1e+19, 1e+20, 1e+21], "seebeck_coefficient_microvolt_per_K": {"300 K": [726, 528, 332, 153], "600 K": [805, 607, 409, 214], "900 K": [844, 646, 448, 250]}, "seebeck_coefficient_with_scattering_by_density_of_states_microvolt_per_K": {"300 K": [654, 457, 266, 117], "600 K": [768, 569, 373, 189], "900 K": [816, 618, 420, 227]}, "seebeck_coefficient_by_axis_microvolt_per_K": {"a": {"300 K": [727, 529, 333, 154], "600 K": [807, 609, 411, 216], "900 K": [848, 649, 451, 254]}, "c": {"300 K": [724, 526, 330, 152], "600 K": [800, 602, 404, 208], "900 K": [837, 638, 440, 242]}}, "conductivity_over_relaxation_time_1e18_per_ohm_m_s": {"300 K": [0.014, 0.14, 1.4, 14], "600 K": [0.013, 0.13, 1.3, 13], "900 K": [0.013, 0.13, 1.3, 12]}, "conductivity_over_relaxation_time_by_axis_1e18_per_ohm_m_s": {"a": {"300 K": [0.014, 0.14, 1.4, 14], "600 K": [0.014, 0.14, 1.4, 13], "900 K": [0.013, 0.13, 1.3, 13]}, "c": {"300 K": [0.014, 0.14, 1.4, 13], "600 K": [0.013, 0.13, 1.3, 13], "900 K": [0.012, 0.12, 1.2, 11]}}, "fermi_level_below_the_valence_band_top_eV": {"300 K": [-0.14, -0.08, -0.02, 0.06], "600 K": [-0.35, -0.23, -0.11, 0.02], "900 K": [-0.58, -0.4, -0.22, -0.03]}, "conductivity_mass_in_electron_masses": {"300 K": [2.0, 2.0, 2.0, 2.1], "600 K": [2.1, 2.1, 2.1, 2.1], "900 K": [2.2, 2.2, 2.2, 2.3]}, "seebeck_mass_in_electron_masses": {"300 K": [6.0, 6.1, 6.1, 6.3], "600 K": [5.6, 5.6, 5.6, 5.4], "900 K": [5.0, 5.0, 5.0, 4.9]}, "highest_power_factor_over_relaxation_time_1e10_W_per_m_K2_s": {"300 K": 32, "600 K": 60, "900 K": 77}, "doping_at_that_power_factor_per_cm3": {"300 K": 1e+21, "600 K": 1e+21, "900 K": 1e+21}, "seebeck_coefficient_at_that_power_factor_microvolt_per_K": {"300 K": 153, "600 K": 214, "900 K": 250}, "gap_of_these_bands_eV": 3.19}, "ground_state": {"method": "r²SCAN", "program": "dft", "energy_above_hull_meV_per_atom": 31, "magnetic_order": "none"}, "notes_on_the_results": {"notes": ["The bands have a gap of 3.19 eV, against a gap of 3.22 eV without spin–orbit coupling.", "Within 0.3 eV of their top, the valence bands have maxima at A (one valley, shared by 2 bands), at A (one valley, 0.02 eV lower) and at Γ (one valley, shared by 2 bands, 0.23 eV lower). Valleys with a barrier of under 15 meV between them count as one.", "The highest power factor is sought among the dopings of 10¹⁷ to 10²¹ per cm³ that give the coefficient the carriers' own sign, and leave the Fermi level within 0.5 eV of the gap. At 300, 600 and 900 K it is still rising at one of those limits."]}, "run_times": {"this_property": ["r²SCAN+SOC single point with band energies, 3 runs (15 atoms, 4×4×4 k-mesh): from 11 s (bands at 31 k-points) to 39 s (bands at 174 k-points) on 16 vCPUs, summing to 66 s.", "BoltzTraP2, band interpolation and Boltzmann transport (15 atoms, 15 bands, 176 irreducible k-points): 6 s on 4 vCPUs (Intel Xeon).", "BoltzTraP2, band interpolation and search for valleys (15 atoms, 15 bands, 176 irreducible k-points): 2 s on 4 vCPUs (Intel Xeon).", "Together these used 18 vCPU-minutes."]}}